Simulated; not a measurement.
{"formula": "Ca2Ir3Sn5", "space_group": "Cmc2_1", "property": "Bader charges", "method": {"name": "r²SCAN, with Bader's analysis of the density", "program": "our DFT code", "known_error": "In our tests on over 100 crystals, our DFT code's and VASP's mean charges of an element differed by 0.01 e in the median, and by about 0.3 e at most, in perchlorates, where our DFT code's match a calculation with all the electrons."}, "notes": ["Sites are numbered by element in the order of the structure's list, and are given only where an element's atoms differ by 0.05 e or more.", "A Bader charge is not an oxidation state: in a salt it's usually smaller, and in an alloy it also counts how the atoms share the space.", "Our own script averages the atoms' charges, and gives any maximum of the density on a bond between two like atoms of a non-metal or metalloid to those atoms.", "Electrons between the atoms, as in an electride, count as an atom's unless the density has a maximum there.", "The values leave out spin–orbit coupling."], "values": {"mean_charges_e": {"Ca": 1.37, "Ir": -1.5, "Sn": 0.35}, "charges_of_unlike_sites_e": {"Ir1": -1.53, "Ir2": -1.47, "Ir3": -1.51, "Sn1": 0.29, "Sn2": 0.45, "Sn3": 0.23, "Sn4": 0.5, "Sn5": 0.3}, "mean_basin_volumes_Å3": {"Ca": 13.3, "Ir": 26.2, "Sn": 21.5}}, "structure": {"cell": {"a": 4.438, "b": 26.488, "c": 7.245}, "sites": [["Ca", "4a", 0, 0.0218, 0], ["Ca", "4a", 0, 0.3261, 0.03], ["Ir", "4a", 0, 0.1056, 0.7474], ["Ir", "4a", 0, 0.2762, 0.5343], ["Ir", "4a", 0, 0.4492, 0.7848], ["Sn", "4a", 0, 0.0982, 0.3729], ["Sn", "4a", 0, 0.2054, 0.8208], ["Sn", "4a", 0, 0.2092, 0.2458], ["Sn", "4a", 0, 0.379, 0.4965], ["Sn", "4a", 0, 0.4521, 0.1664]], "relaxed_in": "r²SCAN", "starting_structure": "a calculated one from the Alexandria database"}, "ground_state": {"method": "r²SCAN", "program": "our DFT code", "energy_above_hull_meV_per_atom": 35, "magnetic_order": "none"}, "run_times": {"this_property": ["Our DFT code, r²SCAN single point with Bader charges (20 atoms, 288 k-points): 81 s on 16 vCPUs (Intel Xeon)."]}}